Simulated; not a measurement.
{"formula": "Pt2Cu", "space_group": "Pnma", "property": "optical response and colour of a metal", "method": {"name": "r²SCAN", "program": "dft", "known_error": "In our tests on 21 metals, its reflectance near 633 nm missed the measured one by 4 percentage points in the median, but by 19 to 28 in copper, TiN and AuAl₂, and in an earlier test by 38 in VN."}, "notes": ["The spectrum is that of independent particles, without local fields or spin–orbit coupling. The free electrons' damping isn't calculated, but taken as 0.1 eV. The transitions between bands are smeared by 0.1 eV, and their lifetimes, which would smooth peaks and dips, are left out.", "A reflectance is a flat surface's at normal incidence, and the colour is that of its mirror reflection in daylight. They and ε are means over polarisations. The film is free-standing and has that mean ε, and the sunlight is AM1.5G. The sphere is far smaller than the wavelength, and a value for a range is a mean over photon energy.", "r²SCAN puts the filled d bands of Cu too high, so any transitions from them begin too low, in a true metal by some tenths of an eV.", "The lowest plasmon is taken as the first energy at which ε₁ rises through zero with an ε₂ under 2, or under 5 if that zero is sharp."], "values": {"unscreened_plasma_energy_of_free_electrons_eV": 5.29, "least_unscreened_plasma_energy_over_polarisations_eV": 3.78, "polarisation_of_plasmon_and_onset": "along b", "lowest_plasmon_eV": null, "interband_onset_eV": null, "reflectance_percent": {"450 nm": 64, "550 nm": 69, "633 nm": 72, "650 nm": 73}, "permittivity_at_633_nm": {"ε1": -16, "ε2": 19}, "interband_ε2": {"0.5 eV": 203, "0.75 eV": 96, "1 eV": 54, "1.25 eV": 37, "1.5 eV": 27, "2 eV": 18, "3 eV": 11, "5 eV": 5.2}, "plasmonic_quality_−ε1/ε2_at_633_nm": 0.85, "colour_CIELAB": {"L*": 87, "a*": 1, "b*": 4, "C*": 4}, "sunlight_absorbed_by_an_opaque_piece_percent": 25, "daylight_through_a_10_nm_film_percent": 22, "width_of_hyperbolic_range_eV": 0.0, "absorption_of_a_small_sphere_in_water_um2_per_um3": {"400 to 700 nm": 15, "700 to 1350 nm": 2.6}, "mean_interband_ε2_from_800_to_2500_nm": 72}, "structure": {"cell": {"a": 7.664, "b": 2.731, "c": 8.148}, "sites": [["Pt", "4c", 0.1206, 0.25, 0.2402], ["Pt", "4c", 0.1294, 0.25, 0.5809], ["Cu", "4c", 0.1249, 0.25, 0.9168]], "relaxed_in": "r²SCAN", "starting_structure": "a calculated one from the Alexandria database"}, "ground_state": {"method": "r²SCAN", "program": "dft", "energy_above_hull_meV_per_atom": 27, "magnetic_order": "none"}, "notes_on_the_results": {"notes": ["The free electrons' plasma energy is 5.29 eV (3.8 along a, 6.8 along b and 4.9 along c). The plasmon is given for light polarised along b, where the crystal conducts best. That polarisation's ε₁ first rises through zero at 5.95 eV, but with an ε₂ of 3.9 that is too damped to count as a plasmon. With such a loss a zero counts only if its width is under a fifth of its energy, and this one's width is 3.53 eV. That polarisation has no plasmon up to 24 eV.", "For light polarised along b, the ε₂ of the transitions between bands is already over 1 at 0.3 eV, the lowest energy that is looked at, so no onset is given.", "At 633 nm, depending on the polarisation, it reflects 71% along a, 77% along b and 69% along c, a contrast of 7 points by the unrounded values.", "The absorption of a small sphere of it in water has no strong, clear peak between 0.5 and 5 eV, but rises to 93 μm² per μm³ by 5 eV. The sphere's plasmon needs ε₁ near −3.5 and a small ε₂.", "From 0.3 eV, the lowest energy that is looked at, to 0.44 eV, ε₁ is negative for one polarisation and positive for another. But to count as hyperbolic it has to be larger in size than ε₂ in both, and no such range is 0.05 eV wide. Within that stretch it comes nearest at 0.33 eV, where ε is 51 + 329i along a, −323 + 346i along b and −221 + 332i along c."]}, "run_times": {"this_property": ["r²SCAN single point with independent-particle optics (12 atoms, 352 k-points, 93 empty bands, k·p interpolation between the k-points): 95 min on 4 vCPUs (AMD EPYC)."]}}